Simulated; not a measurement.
{"material": "amorphous SiO₂/largely crystalline HfO₂ with an oxide layer of 50% Ac and 50% Hg", "family": "dipole layers between amorphous silica and largely crystalline hafnia", "design": {"dopant": "Hg", "codopant": "Ac", "share": 50}, "added_cations_1e14_per_cm2": {"Ac": 3.63, "Hg": 3.63}, "method": "Learned potentials made this structure. NEP89 quenched the two films, and PET-MAD relaxed them, and then, with every mass set to 25 u, melted the middle of the stack at 5000 K, held it at 3200 K for 4.5 ps, cooled it to 1400 K in 9 ps and then to 100 K, and relaxed it. r²SCAN at 500 eV (PAW, Γ point, dipole correction) then relaxed it for up to 12 steps, towards 0.12 eV/Å. Atoms tagged 0 stayed where the potentials put them, and those tagged 2 moved as one body. The undoped stacks' and crystalline oxides' values were calculated beforehand in the DFT code, with the same PAW files. A threshold shift is the vacuum step of a blank, which is the same stack with a layer of HfO₂, less this stack's.", "check_against_measurements": "This method missed its check: for six elements, differences between mean shifts were 0.32 V off, where 0.25 was allowed and predicting no change gives 0.44. That supports a large change's direction, and not its size. The other quantities are unchecked. No measured shift was compared for Ac. No measured shift was compared for Hg.", "limits": "There is no silicon channel, gate metal or fixed charge, and the layer was put at the interface by hand. The potentials have no explicit long-range electrostatics. PET-MAD's energies favour large dipoles more than r²SCAN's do, so it probably exaggerates differences between layers. The slab's free faces can set its gap. The melt's height is fixed by an assumed volume for each oxide, which the added thickness mostly repeats.", "note": "This is one small glass. Its step scatters from glass to glass by 0.6 to 1.2 V, depending on the layer, so only the mean of many is a prediction. A state's shares are as the DFT code divides it among the atoms, and another division would give other shares.", "zero_of_the_shifts": "The blank only adds HfO₂ to HfO₂, which should shift nothing, yet its vacuum step lies 0.26 ± 0.05 V from that of the stack with no layer, for an unknown cause. So the zero of these shifts is unsure by about that much, and those from the blank were mostly more negative than the measured ones.", "left_out_of_the_mean_because": "the gap was under 0.2 eV", "r2SCAN": {"vacuum_step_hafnia_less_silica_eV": -0.853, "slab_gap_eV": 0.028, "highest_filled_state_shares": {"Si": 0.0, "O": 0.95, "Hf": 0.03, "Hg": 0.01, "Ac": 0.0}, "lowest_empty_state_shares": {"Si": 0.01, "O": 0.92, "Hf": 0.02, "Hg": 0.03, "Ac": 0.01}, "threshold_shift_V": -0.414, "largest_force_left_eV_per_angstrom": 0.884, "dopants": {"Ac": {"effective_coordination_number": 5.99, "oxygen_bond_angstrom": 2.536, "share_of_its_oxygens_on_Si": 0.48, "share_of_its_oxygens_on_Hf": 0.7}, "Hg": {"effective_coordination_number": 1.67, "oxygen_bond_angstrom": 2.095, "share_of_its_oxygens_on_Si": 0.67, "share_of_its_oxygens_on_Hf": 0.33}}, "Si_O_Si_bridges": 40, "oxygens_on_one_Si": 17, "O_O_bonds": 0}, "structure_from_the_learned_potentials": {"cell_angstrom": [10.5, 10.5, 30.0], "elements": "Si O Si O O O O O O Si O O Si O O O Si O O O Si O O O Si O O O O O Si O Si Si Si Si Si Si O O O O O Si Si O O O Si O O Si O Si Si O O Si O Si O O O O Si O O O O O Si O O O O Hf O O O O Hf O O Hf O Hf Hf O O O O O Hf O Hf O Hf O Hf Hf Hf O Hf O Hf O Hf O Hf O O Hf O O Hf O Hf O O O O O O Hf Hf Hf Hf O O O O Hf O O O O O O O O O Hf O O Hg Ac O O O O Ac O Hg Ac Hg O O Hg O O Ac O", "tags": "110101100111101110000000111110101111000111001001001010011001101110010001122221121222121211112112111212122211222112112211121112211222222211112212111111111111111111", "positions_angstrom": [[3.004, 6.286, 16.746], [8.65, 0.932, 15.778], [9.562, 9.841, 6.739], [8.718, 3.549, 15.654], [8.583, 8.67, 6.131], [8.555, 7.677, 10.544], [7.968, 1.612, 10.84], [3.155, 3.699, 8.294], [9.185, 4.072, 6.034], [3.023, 6.659, 11.236], [1.773, 0.018, 10.096], [4.92, 1.814, 13.376], [7.187, 8.328, 9.961], [2.905, 9.26, 8.026], [2.972, 8.058, 10.374], [2.848, 1.424, 11.901], [2.039, 9.028, 9.501], [1.441, 1.63, 7.73], [7.373, 2.01, 6.213], [2.531, 6.176, 7.744], [7.741, 3.559, 6.665], [5.068, 5.57, 8.024], [2.299, 7.861, 5.803], [6.284, 1.317, 8.485], [1.533, 1.367, 10.956], [1.447, 2.705, 10.024], [10.45, 8.123, 12.313], [3.352, 0.082, 14.571], [9.481, 10.014, 10.758], [8.574, 0.166, 7.756], [8.134, 5.087, 15.872], [7.752, 3.458, 8.321], [5.244, 8.253, 12.156], [6.628, 0.976, 10.06], [4.389, 0.897, 12.13], [9.119, 0.752, 11.691], [7.122, 0.737, 7.228], [2.515, 6.272, 6.126], [0.587, 4.054, 7.749], [0.114, 1.47, 11.815], [8.539, 0.424, 13.175], [3.608, 5.547, 10.158], [2.121, 0.061, 5.825], [1.067, 1.28, 6.161], [8.11, 2.284, 16.525], [4.037, 5.784, 5.649], [10.129, 0.573, 5.826], [0.579, 8.284, 9.67], [3.575, 5.255, 8.578], [0.416, 9.106, 7.25], [5.3, 1.448, 10.858], [7.108, 8.424, 6.83], [2.035, 5.184, 15.98], [5.492, 5.781, 6.463], [1.964, 9.177, 6.7], [5.908, 7.717, 10.729], [4.6, 9.781, 12.09], [1.657, 3.068, 8.466], [7.347, 8.009, 8.389], [8.004, 10.398, 14.66], [8.362, 8.91, 15.122], [6.373, 9.893, 6.67], [9.339, 6.152, 15.868], [1.819, 5.984, 11.978], [9.964, 8.467, 10.863], [0.985, 2.749, 5.452], [1.237, 5.369, 5.578], [6.907, 9.902, 10.152], [6.233, 7.219, 6.197], [6.572, 4.59, 6.137], [0.334, 4.105, 6.149], [7.094, 5.572, 14.687], [6.475, 2.366, 16.358], [2.471, 8.211, 22.728], [0.708, 3.278, 24.543], [4.22, 7.098, 23.015], [5.965, 5.691, 22.529], [6.398, 10.475, 14.86], [1.079, 2.323, 18.3], [7.724, 0.471, 24.48], [4.245, 10.037, 18.939], [4.216, 3.282, 24.541], [0.714, 0.469, 24.486], [4.213, 1.847, 23.016], [4.203, 3.073, 21.037], [0.72, 7.095, 23.021], [9.424, 2.788, 19.83], [7.711, 3.281, 24.539], [7.706, 7.241, 20.826], [5.676, 5.227, 19.37], [3.977, 2.793, 16.293], [0.765, 7.045, 20.898], [9.462, 4.43, 24.116], [8.679, 2.359, 18.037], [5.383, 3.948, 17.531], [2.458, 0.434, 22.531], [5.966, 7.269, 19.462], [0.347, 4.282, 20.058], [4.862, 1.149, 15.37], [2.462, 4.43, 24.116], [2.456, 9.41, 15.81], [5.963, 2.962, 22.721], [9.591, 5.909, 20.323], [4.212, 5.722, 24.482], [0.71, 1.844, 23.014], [4.226, 8.53, 24.543], [6.132, 3.644, 20.529], [8.195, 4.342, 20.262], [5.965, 4.432, 24.11], [7.719, 8.53, 24.541], [5.97, 8.214, 22.72], [2.424, 3.047, 20.048], [0.623, 1.773, 20.78], [9.463, 5.69, 22.536], [1.144, 0.394, 19.127], [4.244, 8.041, 18.584], [9.473, 9.683, 24.112], [9.473, 8.212, 22.728], [3.18, 3.97, 18.5], [5.83, 2.621, 18.954], [5.905, 9.55, 19.857], [0.724, 8.527, 24.548], [6.99, 7.864, 17.882], [2.55, 7.39, 19.902], [2.09, 3.277, 16.751], [7.715, 1.846, 23.01], [5.972, 9.68, 24.111], [7.814, 1.877, 20.885], [9.774, 10.197, 19.135], [5.967, 0.438, 22.529], [7.711, 5.723, 24.488], [7.719, 7.098, 23.016], [4.216, 0.471, 24.485], [2.461, 2.958, 22.731], [9.468, 0.437, 22.525], [2.456, 5.686, 22.533], [9.59, 6.836, 18.708], [4.512, 5.69, 16.82], [2.139, 6.686, 18.07], [6.271, 8.112, 13.338], [0.714, 5.719, 24.493], [2.471, 9.68, 24.117], [4.234, 7.09, 20.906], [9.462, 2.965, 22.723], [7.489, 5.029, 12.642], [8.091, 9.799, 20.633], [9.623, 4.68, 12.914], [4.357, 10.337, 16.969], [0.846, 8.477, 15.227], [1.255, 2.309, 15.278], [6.032, 7.69, 15.628], [3.105, 1.208, 19.488], [7.666, 4.404, 10.122], [9.7, 8.39, 17.07], [5.008, 4.045, 12.441], [1.422, 10.062, 17.356], [3.362, 7.609, 15.81], [0.11, 3.229, 13.93], [4.09, 7.104, 12.398], [7.137, 4.924, 17.136], [0.494, 6.522, 13.848], [2.375, 9.349, 19.808]]}, "structure_after_r2SCAN": {"cell_angstrom": [10.5, 10.5, 30.0], "elements": "Si O Si O O O O O O Si O O Si O O O Si O O O Si O O O Si O O O O O Si O Si Si Si Si Si Si O O O O O Si Si O O O Si O O Si O Si Si O O Si O Si O O O O Si O O O O O Si O O O O Hf O O O O Hf O O Hf O Hf Hf O O O O O Hf O Hf O Hf O Hf Hf Hf O Hf O Hf O Hf O Hf O O Hf O O Hf O Hf O O O O O O Hf Hf Hf Hf O O O O Hf O O O O O O O O O Hf O O Hg Ac O O O O Ac O Hg Ac Hg O O Hg O O Ac O", "tags": "110101100111101110000000111110101111000111001001001010011001101110010001122221121222121211112112111212122211222112112211121112211222222211112212111111111111111111", "positions_angstrom": [[3.424, 6.714, 16.632], [9.084, 1.261, 15.611], [9.562, 9.841, 6.739], [9.17, 3.928, 15.493], [8.583, 8.67, 6.131], [8.637, 7.735, 10.529], [8.03, 1.681, 10.738], [3.155, 3.699, 8.294], [9.185, 4.072, 6.034], [3.136, 6.72, 11.161], [1.913, 0.068, 10.132], [5.18, 2.176, 13.313], [7.239, 8.367, 9.956], [2.905, 9.26, 8.026], [3.124, 8.115, 10.312], [2.929, 1.524, 11.967], [2.132, 9.086, 9.512], [1.441, 1.63, 7.73], [7.373, 2.01, 6.213], [2.531, 6.176, 7.744], [7.741, 3.559, 6.665], [5.068, 5.57, 8.024], [2.299, 7.861, 5.803], [6.284, 1.317, 8.485], [1.666, 1.428, 10.97], [1.523, 2.749, 10.03], [10.449, 8.295, 12.321], [3.953, 0.412, 14.132], [9.552, 10.107, 10.62], [8.574, 0.166, 7.756], [8.622, 5.474, 15.688], [7.752, 3.458, 8.321], [5.306, 8.307, 12.155], [6.633, 0.995, 10.071], [4.401, 0.917, 12.415], [9.238, 0.863, 11.554], [7.122, 0.737, 7.228], [2.515, 6.272, 6.126], [0.587, 4.054, 7.749], [0.222, 1.538, 11.766], [8.694, 0.6, 13.046], [3.68, 5.555, 10.148], [2.121, 0.061, 5.825], [1.067, 1.28, 6.161], [8.591, 2.648, 16.349], [4.037, 5.784, 5.649], [10.129, 0.573, 5.826], [0.682, 8.334, 9.695], [3.575, 5.255, 8.578], [0.416, 9.106, 7.25], [5.393, 1.48, 10.999], [7.108, 8.424, 6.83], [2.411, 5.596, 15.961], [5.492, 5.781, 6.463], [1.964, 9.177, 6.7], [6.027, 7.693, 10.776], [4.67, 9.815, 12.011], [1.657, 3.068, 8.466], [7.347, 8.009, 8.389], [8.353, 10.683, 14.573], [8.701, 9.205, 15.064], [6.373, 9.893, 6.67], [9.821, 6.53, 15.808], [1.841, 6.151, 11.846], [10.039, 8.573, 10.84], [0.985, 2.749, 5.452], [1.237, 5.369, 5.578], [6.947, 9.928, 10.167], [6.233, 7.219, 6.197], [6.572, 4.59, 6.137], [0.334, 4.105, 6.149], [7.642, 5.972, 14.462], [6.948, 2.747, 16.178], [3.151, 8.686, 22.576], [1.388, 3.752, 24.391], [4.9, 7.572, 22.862], [6.646, 6.165, 22.377], [6.768, 10.809, 14.812], [1.512, 2.71, 18.151], [8.404, 0.945, 24.328], [4.802, 10.378, 18.717], [4.896, 3.756, 24.389], [1.394, 0.943, 24.333], [4.894, 2.321, 22.864], [4.901, 3.359, 20.87], [1.4, 7.569, 22.869], [10.116, 3.187, 19.573], [8.392, 3.755, 24.387], [8.342, 7.632, 20.704], [6.28, 5.589, 19.238], [4.435, 3.208, 16.202], [1.37, 7.481, 20.726], [10.142, 4.905, 23.964], [9.188, 2.762, 17.836], [5.815, 4.364, 17.419], [3.138, 0.909, 22.379], [6.566, 7.586, 19.505], [0.944, 4.74, 19.838], [5.364, 1.598, 15.321], [3.142, 4.904, 23.964], [2.883, 9.892, 15.532], [6.644, 3.436, 22.569], [10.175, 6.302, 20.204], [4.892, 6.196, 24.33], [1.39, 2.318, 22.862], [4.906, 9.004, 24.391], [6.849, 3.935, 20.345], [8.841, 4.756, 19.999], [6.645, 4.906, 23.958], [8.4, 9.005, 24.388], [6.65, 8.689, 22.567], [3.118, 3.386, 19.966], [1.338, 2.24, 20.628], [10.143, 6.165, 22.383], [1.744, 0.795, 18.986], [5.002, 8.369, 18.318], [10.153, 10.157, 23.96], [10.153, 8.686, 22.575], [3.728, 4.369, 18.381], [6.432, 3.008, 18.74], [6.396, 10.012, 19.74], [1.405, 9.002, 24.396], [7.765, 8.324, 17.988], [3.138, 7.774, 19.82], [2.541, 3.682, 16.663], [8.395, 2.321, 22.858], [6.653, 10.154, 23.959], [8.451, 2.369, 20.704], [10.354, 10.738, 19.038], [6.647, 0.912, 22.377], [8.391, 6.197, 24.336], [8.4, 7.572, 22.863], [4.896, 0.945, 24.332], [3.141, 3.433, 22.579], [10.148, 0.912, 22.372], [3.136, 6.16, 22.381], [10.029, 7.298, 18.556], [4.913, 6.086, 16.639], [2.669, 7.151, 18.006], [6.296, 8.236, 13.378], [1.394, 6.194, 24.341], [3.151, 10.154, 23.964], [4.886, 7.56, 20.751], [10.142, 3.439, 22.57], [7.913, 5.608, 12.413], [8.59, 10.288, 20.525], [10.03, 5.024, 12.825], [4.74, 10.744, 16.714], [1.234, 9.128, 14.957], [1.813, 2.727, 15.097], [6.479, 7.974, 15.724], [3.703, 1.61, 19.206], [7.575, 4.544, 9.998], [10.178, 9.014, 16.959], [6.103, 3.583, 12.032], [1.972, 10.482, 17.187], [3.661, 8.048, 15.684], [0.57, 3.578, 13.776], [4.155, 7.143, 12.372], [7.499, 5.427, 16.86], [0.967, 6.927, 13.901], [3.007, 9.715, 19.609]]}, "run_times": ["melt and quench of 2 cells with the learned potential PET-MAD, 64 runs (162 atoms): 2,187 to 12,971 s each on 4 vCPUs (AMD EPYC, Intel Xeon).", "r²SCAN relaxation, 117 runs (162 atoms): 395 to 4,771 s each on 16 vCPUs (AMD EPYC, Intel Xeon).", "HSE06 single point (162 atoms): 1,364 s on 16 vCPUs (AMD EPYC)."]}